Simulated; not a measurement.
{"material": "amorphous Ta₅₉Y₂₇Hf₇Zr₇ oxide", "family": "amorphous high-κ oxides", "design": {"base": "Ta", "second": "Zr", "second_percent": 7, "third": "Y", "third_percent": 27, "fourth": "Hf", "fourth_percent": 7, "nitrogen": 0}, "nominal_atomic_percent": {"Hf": 2.22, "O": 68.35, "Ta": 18.67, "Y": 8.54, "Zr": 2.22}, "method": "One cell of this glass, which learned potentials quenched from the melt and DFT then relaxed. One cell's values scatter about the glass's. Springs kept the hot anions from pairing. So fast a quench leaves more disorder than a real glass has, and the composition may really crystallise or unmix. VASP then calculated the cells in r²SCAN+rVV10 at one k-point, without spin. A cell counts as relaxed if no force is over 0.15 eV/Å. A learned potential proposes how the ions follow a strain or a field, and directions in which it slides are pinned. That can leave one cell's modulus a fifth too high. The moduli are Voigt's averages, an upper bound. Neighbours are counted within 1.32 times the cation's usual distance to its three nearest anions, and their means are over the cations. The mean bond length averages each kind of bond's median. The formation energy is from the elements' crystals and molecules, whose runs had their own cutoff and k-meshes, with no correction. The electrons' responses are plain r²SCAN's. The spectrum is of independent electrons on a finer mesh, with the empty bands raised by HSE06's shift. Tauc's line is fitted where α is 30,000 to 200,000 per cm, and no gap is given where it ends well below the cells' lowest transitions. The index is at 633 nm, from ε∞ in a finite field, with that spectrum's dispersion.", "check_against_measurements": {"summary": "Against measurements on dense films and bulk glasses of oxides and oxynitrides, this method's mean error, and its root-mean-square error in a change, were: density 1% low and 5% (45 cases); Young's modulus 18% low and 21% (29 cases); index 1% high and 3% (34 cases); dielectric constant κ 3% low and 37% (76 cases); Tauc gap 13% low and 23% (31 cases, and 1 with no value). Over amorphous materials of all sorts, they were 1% high and 2% for 50 bond lengths, and 1% high and 13% for 53 coordination numbers. No formation energy or thermal conductivity was compared.", "properties": {"density": {"bar": "met", "least_change_taken_as_resolved": "12%"}, "Young's modulus": {"bar": "missed, with an error in a change of 21% (23% among films), against a bar of 11% and 64% for predicting no change", "least_change_taken_as_resolved": "26%"}, "refractive index": {"bar": "missed, with an error in a change of 4.1% among films, against a bar of 3.5% and 19% for predicting no change", "least_change_taken_as_resolved": "7%"}, "dielectric constant κ": {"bar": "missed, with an error in a change of 37% (45% among films), against a bar of 15% and 90% for predicting no change", "least_change_taken_as_resolved": "57%"}, "Tauc gap": {"bar": "missed, with an error in a change of 23%, against a bar of 9% and 39% for predicting no change", "least_change_taken_as_resolved": "26%"}, "mean bond length": {"bar": "missed, with an error in a change of 2.7% among films, against a bar of 2% and 22% for predicting no change", "least_change_taken_as_resolved": "4%"}, "mean coordination number": {"bar": "missed, with an error in a change of 13% (15% among films), against a bar of 10% and 69% for predicting no change", "least_change_taken_as_resolved": "17%"}}}, "atoms_in_the_cell": {"Hf": 2, "O": 69, "Ta": 19, "Y": 9, "Zr": 2}, "density_g_per_cm3": 7.46, "youngs_modulus_gpa": 108.458, "mean_coordination": 6.219, "mean_bond_length_angstrom": 2.113, "formation_energy_ev_per_atom": -3.338, "bulk_modulus_gpa": 92.531, "shear_modulus_gpa": 41.566, "failures": [], "structure_from_the_learned_potential": {"cubic_cell_side_angstrom": 10.989, "positions_angstrom": {"Hf": [[6.085, 9.75, 2.633], [4.992, 3.866, 9.669]], "O": [[9.112, 9.984, 9.083], [1.958, 0.104, 9.426], [6.778, 5.958, 2.59], [7.585, 1.052, 9.712], [5.078, 1.959, 10.398], [0.936, 2.156, 3.367], [9.567, 3.292, 3.634], [5.596, 5.791, 9.325], [8.998, 2.763, 6.715], [4.506, 8.893, 3.875], [4.303, 1.243, 5.008], [7.868, 4.802, 5.027], [1.612, 4.861, 3.364], [5.358, 10.267, 9.373], [8.514, 1.514, 1.87], [8.473, 4.708, 1.234], [2.261, 4.555, 6.094], [9.779, 0.335, 4.375], [4.058, 6.155, 2.909], [2.345, 10.026, 6.859], [8.017, 5.385, 7.654], [4.519, 8.895, 1.416], [6.617, 3.222, 2.921], [8.853, 8.598, 0.338], [0.123, 0.339, 7.157], [7.619, 8.483, 2.486], [1.833, 6.347, 8.122], [5.61, 4.928, 6.755], [7.283, 7.841, 8.759], [10.475, 8.519, 3.674], [10.828, 5.964, 4.822], [3.37, 4.052, 8.573], [3.869, 6.692, 0.211], [3.94, 1.332, 7.809], [3.343, 2.645, 2.681], [6.341, 2.471, 5.684], [1.895, 10.467, 3.892], [4.861, 7.852, 7.607], [2.018, 7.757, 3.125], [10.868, 4.71, 7.119], [1.943, 1.836, 0.677], [9.182, 6.395, 2.934], [0.546, 4.892, 9.811], [5.254, 4.193, 0.736], [10.641, 7.548, 8.811], [3.703, 7.105, 5.568], [4.92, 10.147, 6.332], [10.493, 0.834, 10.248], [6.2, 3.045, 8.269], [9.011, 6.287, 10.51], [1.182, 2.522, 8.17], [9.246, 3.277, 9.677], [10.913, 3.522, 1.177], [6.803, 9.547, 4.827], [0.234, 6.636, 1.258], [6.376, 0.59, 3.556], [3.866, 0.164, 2.562], [9.557, 8.268, 6.291], [4.345, 4.265, 4.575], [1.864, 9.67, 0.958], [2.018, 1.809, 5.699], [10.768, 0.157, 1.667], [6.476, 10.84, 1.058], [6.982, 0.534, 7.182], [2.856, 8.358, 9.434], [6.443, 7.101, 0.481], [6.68, 7.233, 5.86], [2.449, 4.664, 0.597], [1.202, 7.935, 6.122]], "Ta": [[1.074, 0.331, 0.12], [6.065, 0.504, 5.444], [6.388, 6.361, 7.69], [7.96, 4.35, 3.151], [3.147, 5.557, 4.513], [5.097, 5.928, 1.401], [10.019, 1.408, 2.927], [1.453, 4.376, 8.164], [5.232, 8.473, 5.599], [2.979, 9.344, 2.46], [0.255, 6.927, 3.135], [8.192, 6.893, 1.279], [5.917, 0.918, 8.879], [7.468, 3.762, 6.598], [1.778, 3.507, 1.773], [9.871, 4.466, 10.819], [2.705, 1.236, 3.938], [9.0, 8.208, 9.439], [2.04, 0.739, 7.64]], "Y": [[0.228, 9.87, 5.483], [4.19, 3.144, 6.469], [1.738, 6.744, 10.554], [0.243, 3.731, 5.13], [5.012, 8.276, 10.049], [8.386, 7.864, 4.517], [8.592, 10.938, 0.344], [5.447, 1.806, 1.702], [9.415, 1.224, 8.32]], "Zr": [[10.798, 6.803, 6.85], [2.764, 8.088, 7.496]]}}, "structure_relaxed_by_dft": {"cubic_cell_side_angstrom": 10.94, "positions_angstrom": {"Hf": [[6.065, 9.689, 2.624], [4.986, 3.856, 9.648]], "O": [[9.066, 9.969, 8.989], [1.983, 0.091, 9.377], [6.737, 5.97, 2.61], [7.571, 1.07, 9.685], [5.061, 1.94, 10.339], [0.918, 2.139, 3.367], [9.511, 3.288, 3.617], [5.557, 5.78, 9.302], [9.039, 2.785, 6.574], [4.467, 8.884, 3.875], [4.308, 1.23, 4.96], [7.815, 4.816, 5.007], [1.562, 4.87, 3.329], [5.366, 10.213, 9.297], [8.448, 1.531, 1.847], [8.384, 4.705, 1.191], [2.206, 4.541, 6.096], [9.705, 0.357, 4.377], [4.021, 6.135, 2.922], [2.353, 9.985, 6.776], [8.01, 5.384, 7.621], [4.517, 8.812, 1.428], [6.562, 3.223, 2.924], [8.846, 8.57, 0.295], [0.131, 0.322, 7.124], [7.629, 8.449, 2.459], [1.862, 6.309, 8.097], [5.599, 4.906, 6.722], [7.244, 7.819, 8.73], [10.411, 8.438, 3.71], [10.728, 5.893, 4.846], [3.382, 4.008, 8.525], [3.825, 6.663, 0.211], [3.96, 1.319, 7.762], [3.318, 2.647, 2.668], [6.324, 2.484, 5.657], [1.884, 10.401, 3.862], [4.844, 7.823, 7.582], [1.99, 7.694, 3.14], [10.798, 4.689, 7.162], [1.931, 1.815, 0.679], [9.137, 6.324, 2.917], [0.539, 4.886, 9.79], [5.246, 4.176, 0.747], [10.687, 7.561, 8.808], [3.678, 7.081, 5.561], [4.965, 10.134, 6.34], [10.457, 0.816, 10.181], [6.227, 3.05, 8.247], [8.983, 6.27, 10.417], [1.179, 2.498, 8.132], [9.194, 3.272, 9.568], [10.833, 3.5, 1.166], [6.789, 9.489, 4.791], [0.2, 6.578, 1.259], [6.364, 0.59, 3.521], [3.833, 0.161, 2.514], [9.459, 8.187, 6.346], [4.273, 4.239, 4.546], [1.834, 9.559, 0.939], [2.021, 1.798, 5.683], [10.717, 0.153, 1.666], [6.445, 10.756, 1.034], [7.033, 0.573, 7.146], [2.834, 8.353, 9.389], [6.424, 7.057, 0.47], [6.641, 7.2, 5.844], [2.456, 4.617, 0.566], [1.183, 7.878, 6.086]], "Ta": [[1.076, 0.3, 0.111], [6.081, 0.521, 5.411], [6.358, 6.35, 7.674], [7.909, 4.356, 3.129], [3.074, 5.545, 4.514], [5.056, 5.915, 1.411], [9.956, 1.416, 2.913], [1.47, 4.361, 8.159], [5.208, 8.449, 5.592], [2.951, 9.277, 2.459], [0.232, 6.83, 3.144], [8.163, 6.881, 1.249], [5.914, 0.925, 8.825], [7.462, 3.766, 6.58], [1.75, 3.493, 1.762], [9.804, 4.451, 10.743], [2.704, 1.226, 3.907], [8.992, 8.196, 9.343], [2.047, 0.741, 7.593]], "Y": [[0.224, 9.815, 5.45], [4.182, 3.14, 6.427], [1.699, 6.771, 10.505], [0.147, 3.629, 5.218], [4.985, 8.253, 10.019], [8.339, 7.767, 4.514], [8.56, 10.893, 0.341], [5.435, 1.797, 1.681], [9.372, 1.239, 8.252]], "Zr": [[10.742, 6.748, 6.852], [2.747, 8.067, 7.453]]}}, "run_times": ["melt and quench on the learned potential PET-MAD-S 1.6 (with VASP's single points, to correct its pressure), 6 runs (98 to 101 atoms): 5,513 to 7,797 s each on 4 vCPUs (AMD EPYC).", "r²SCAN+rVV10 relaxation in VASP, 6 runs (98 to 101 atoms): 656 to 3,181 s each on 16 vCPUs (AMD EPYC, Intel Xeon).", "r²SCAN response to a field in VASP, 4 runs (98 to 101 atoms): 1,035 to 2,970 s each on 16 vCPUs (AMD EPYC, Intel Xeon).", "r²SCAN+rVV10 force constants in VASP, 4 runs (98 to 101 atoms): 581 to 713 s each on 16 vCPUs (AMD EPYC).", "r²SCAN+rVV10 elastic constants in VASP, 6 runs (98 to 101 atoms): 1,069 to 1,803 s each on 16 vCPUs (AMD EPYC, Intel Xeon).", "HSE06 levels in VASP, 4 runs (98 to 101 atoms): 326 to 364 s each on 16 vCPUs (AMD EPYC).", "r²SCAN optical spectrum in VASP, 4 runs (98 to 101 atoms): 556 to 1,205 s each on 16 vCPUs (AMD EPYC, Intel Xeon)."]}